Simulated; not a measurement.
{"formula": "K3Ac2PuS6", "space_group": "C2/m", "property": "relaxed structure and formation energy", "method": {"name": "r²SCAN+rVV10", "program": "dft", "known_error": "On compounds of Pa to Cm in our tests, with or without rVV10, it missed over 50 measured formation enthalpies by 0.07 to 0.08 eV per atom and 147 volumes by 2.2% on average."}, "notes": ["A learned potential took the relaxation's first steps, and DFT finished it. No distortion of lower symmetry was looked for, except any that an order of spins or orbitals brings, so the crystal may be unstable against one.", "The values with spin–orbit coupling rest on a further run, with no atom moved and the spins started along c. All the others leave it out. With Pa to Cm we haven't tested the coupling's effect on the formation energy against measurement, and it can differ much between functionals and between programs.", "The hull is built from a list of measured and predicted phases of these elements, in the same method. Most of those were relaxed by a learned potential and then loosely by DFT, which in a few left the potential's cell as it was.", "In our tests the cohesive energies of Th to Cm missed by up to 1 eV per atom.", "The density takes Pu's mass number as 244.", "A label such as K1 counts that element's sites, in the structure's order.", "The formation energy is relative to bcc K, fcc Ac, distorted δ-Pu (not its usual form, antiferromagnetic in r²SCAN+rVV10, unlike the real metal) and orthorhombic S₈.", "Our list of phases has no other structure of this formula, so none was compared.", "A partly filled 5f shell has several states in r²SCAN, and a calculation can end in one that is up to 0.1 eV per atom above the lowest, with another gap and another ranking of the magnetic orders.", "The moments on plutonium are the spins alone, without the orbital moment, which opposes the spin and is usually as large or larger. The real moments on plutonium, and their order, may be quite different, or they may vanish. With five 5f electrons plutonium's real moment is about 1 μB at most, and with six it is zero, so a larger spin here doesn't mean a larger real moment.", "Actinium and plutonium have no stable isotopes, so this crystal is radioactive.", "With spin–orbit coupling a gap in r²SCAN+rVV10 is usually too narrow, so it needn't be nearer the real one than the gap without.", "r²SCAN+rVV10 can choose the wrong magnetic order, or give one to a crystal that really has none."], "caution": "Some of these results are doubtful; see the notes after them.", "structure": {"cell": {"a": 7.473, "b": 12.994, "c": 7.688, "beta": 109}, "sites": [["K", "2a", 0, 0, 0], ["K", "4g", 0, 0.3334, 0], ["Ac", "4h", 0, 0.1667, 0.5], ["Pu", "2d", 0, 0.5, 0.5], ["S", "4i", 0.2524, 0, 0.7133], ["S", "8j", 0.2307, 0.3402, 0.7145]], "relaxed_in": "r²SCAN+rVV10", "before_relaxation": {"source": "a calculated one from the Alexandria database", "space_group": "C2/m", "cell": {"a": 7.525, "b": 13.03, "c": 7.799, "beta": 108.81}, "sites": [["K", "2a", 0, 0, 0], ["K", "4g", 0, 0.334, 0], ["Ac", "4h", 0, 0.1667, 0.5], ["Pu", "2d", 0, 0.5, 0.5], ["S", "4i", 0.2515, 0, 0.7083], ["S", "8j", 0.2291, 0.3408, 0.7097]]}}, "values": {"formation_energy_eV_per_atom": -2.11, "energy_above_hull_meV_per_atom": 9, "cohesive_energy_eV_per_atom": 4.83, "band_gap_eV": 1.04, "gap_is_direct": true, "least_direct_gap_eV": 1.04, "density_g_per_cm3": 4.74, "volume_Å3_per_atom": 29.41, "magnetic_order": "ferromagnetic", "kind_of_order_is_decided_in_this_method": false, "net_moment_μB_per_formula_unit": 5.0, "formation_energy_with_spin_orbit_eV_per_atom": -2.102, "band_gap_with_spin_orbit_eV": 0.88, "dimensions_of_bonding": 3, "is_polar": false, "nearest_neighbours_Å": {"Pu–S": 2.84, "Ac–S": 2.99, "K–S": 3.2}, "neighbours": {"K1": "6 S (4 at 3.21 and 2 at 3.33 Å) [KS₆ octahedron, angles 81 to 99°]", "K2": "6 S (2 at 3.20, 2 at 3.21 and 2 at 3.33 Å) [KS₆ octahedron, angles 80 to 98°]", "Ac": "6 S at 2.99 Å [AcS₆ octahedron, angles 82 to 96°]", "Pu": "6 S (2 at 2.84 and 4 at 2.85 Å) [PuS₆ octahedron, angles 87 to 93°]", "S1": "1 Pu at 2.84 Å, 2 Ac at 2.99 Å and 3 K (2 at 3.21 and 1 at 3.33 Å)", "S2": "1 Pu at 2.85 Å, 2 Ac at 2.99 Å and 3 K (1 at 3.20, 1 at 3.21 and 1 at 3.33 Å)"}, "lowest_mixture_of_other_formulas": [{"formula": "KAcS2", "space_group": "R-3m", "share_of_atoms": 0.667, "formation_energy_eV_per_atom": -2.193, "structure_is_by_analogy": true}, {"formula": "KPuS2", "space_group": "R-3m", "share_of_atoms": 0.333, "formation_energy_eV_per_atom": -1.972, "structure_is_by_analogy": true}], "energy_above_that_mixture_meV_per_atom": 9}, "notes_on_the_results": {"notes": ["Through its 6 S, Ac shares edges with 3 Ac and 3 Pu. Through its 6 S, Pu shares edges with 6 Ac. That count leaves out K.", "The magnetic order is undecided, since the lowest states are too close to rank with confidence. The spins lie 7.5 Å or more apart and hardly couple, so they would be paramagnetic at all but the lowest temperatures.", "The band gap is direct, at the zone-boundary point k = (0, 1, 0.5). Both edges of the gap belong to the majority spin. The valence bands are as high at the zone-boundary point k = (0, 1, 0), to within 0.01 eV. The conduction bands are as low at a point near k = (0.4, 0, 0.09), to within 0.01 eV. r²SCAN puts the filled 5f levels of plutonium too high and the empty ones too low, so the real gap may be much wider than r²SCAN's. Here k is in the reciprocal axes of the conventional cell."]}, "run_times": {"relaxation_and_ground_state": ["The learned potential PET-OMat, first guess at the structure, which DFT may not use (12 atoms): 9 s on 4 vCPUs (AMD EPYC).", "r²SCAN+rVV10 single point, 7 runs (12 atoms, spin-polarised): from 55 s (30 k-points, light settings) to 2.0 min (3×3×3 k-mesh) on 4 vCPUs (Intel Xeon), summing to 9.2 min.", "r²SCAN+rVV10 single point, 8 runs (spin-polarised): from 34 s (24 atoms, 15 k-points, light settings) to 2.6 min (24 atoms, 60 k-points) on 16 vCPUs (Intel Xeon), summing to 8.8 min.", "r²SCAN+rVV10 relaxation, 2 runs (spin-polarised): 1.7 min (24 atoms, 20 k-points, 2 steps) and 2.4 min (12 atoms, 3×3×3 k-mesh, 6 steps) on 16 vCPUs (Intel Xeon).", "r²SCAN+rVV10 single point with band energies, 3 runs (12 atoms, spin-polarised): from 43 s (3×3×3 k-mesh, bands at 14 k-points) to 1.7 min (120 k-points, bands at 31 k-points) on 16 vCPUs (Intel Xeon), summing to 3.8 min.", "r²SCAN+rVV10+SOC single point with band energies, 2 runs (12 atoms, 3×3×3 k-mesh): 3.4 min (bands at 14 k-points) and 13 min (with a search for the band edges over many further k-points) on 16 vCPUs (Intel Xeon).", "Together these used 9.6 vCPU-hours."]}}